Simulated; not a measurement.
{"formula": "TbDyO2(CN2)", "space_group": "P3m1", "property": "relaxed structure and formation energy", "method": {"name": "r²SCAN", "program": "our DFT code", "known_error": "On compounds of trivalent lanthanides with 4f in the core in our tests, it missed measured volumes by 1.5% and five formation enthalpies by 0.1 eV per atom on average. Its competing phases and elements may have used any of our builds. Put on one zero, their energies agreed within 0.13 meV per atom in nine of ten, but about one magnetic run in fifty ended in another state."}, "notes": ["A learned potential took the relaxation's first steps, and DFT finished it. No distortion of lower symmetry was looked for, except any that an order of spins or orbitals brings, so the crystal may be unstable against one.", "The hull is built from a list of measured and predicted phases of these elements, in the same method. Most of those were relaxed by a learned potential and then loosely by DFT, which in a few left the potential's cell as it was.", "A label such as O1 counts that element's sites, in the structure's order.", "Our list of phases has no other structure of this formula, so none was compared.", "Tb and Dy are calculated as trivalent, with their 4f electrons held in the core, so those moments and levels are left out. Their PAW files are pslibrary's, regenerated with an added f projector that was set by agreement with VASP.", "Holding 4f in the core leaves false steps in formation energy from one lanthanide to the next. In our tests against measurement, and relative to La₂O₃, the sesquioxides in plain r²SCAN are bound too weakly by 0.4 eV for each Pr, 0.25 for Nd and 0.1 for Sm, and too strongly by up to 0.1 for Tb to Er and 0.2 for Tm. Gd's and Lu's, with 4f in the valence, are 0.15 and 0.2 too weak on that scale. The steps are smaller in alloys. The energy above the hull mostly cancels these steps. A frozen 4f shell overstates the lanthanides' contraction. In our r²SCAN tests against measured cells, insulators' volumes were typically 2% too large with Pr or Nd and 1 to 2% too small with Dy to Tm, against 0.5% too large with Y, La or Lu. Tb's filled 4f level can really lie above the anions' bands, and narrow the gap greatly. Tb₂O₃'s measured optical gap is 3.8 eV (quoted by Gillen et al., arXiv:1208.0503), while in our test HSE06 gave 5.1 with Tb's 4f shell frozen.", "The gap in r²SCAN is usually too narrow, unless a real 4f level lies inside it."], "values": {"formation_energy_eV_per_atom": -2.421, "energy_above_hull_meV_per_atom": 0, "band_gap_eV": 4.33, "gap_is_direct": true, "least_direct_gap_eV": 4.33, "density_g_per_cm3": 6.68, "volume_Å3_per_atom": 13.98, "magnetic_order_without_4f_moments": "none", "dimensions_of_bonding": 3, "is_polar": true, "nearest_neighbours_Å": {"C–N": 1.23, "Dy–O": 2.23, "Tb–O": 2.24}, "neighbours": {"Tb": "4 O (3 at 2.24 and 1 at 2.30 Å) and 3 N at 2.57 Å", "Dy": "4 O (3 at 2.23 and 1 at 2.28 Å) and 3 N at 2.57 Å", "C": "2 N at 1.23 Å (180° apart)", "O1": "3 Dy at 2.23 Å and 1 Tb at 2.30 Å", "O2": "3 Tb at 2.24 Å and 1 Dy at 2.28 Å", "N1": "1 C at 1.23 Å and 3 Dy at 2.57 Å", "N2": "1 C at 1.23 Å and 3 Tb at 2.57 Å"}, "shortest_distances_of_other_pairs_Å": {"Tb–Dy": 3.61, "Tb–Tb": 3.72, "Dy–Dy": 3.72}, "lowest_mixture_of_other_formulas": [{"formula": "Dy2O2(CN2)", "space_group": "P-3m1", "share_of_atoms": 0.5, "formation_energy_eV_per_atom": -2.432, "structure_is_from": "the Materials Project"}, {"formula": "Tb2O2(CN2)", "space_group": "P-3m1", "share_of_atoms": 0.5, "formation_energy_eV_per_atom": -2.412, "structure_is_by_analogy": true}], "energy_above_that_mixture_meV_per_atom": 0}, "structure": {"cell": {"a": 3.72, "c": 8.167}, "sites": [["Tb", "1a", 0, 0, 0], ["Dy", "1b", "1/3", "2/3", 0.3547], ["C", "1c", "2/3", "1/3", 0.6767], ["O", "1a", 0, 0, 0.2813], ["O", "1b", "1/3", "2/3", 0.076], ["N", "1c", "2/3", "1/3", 0.5265], ["N", "1c", "2/3", "1/3", 0.827]], "relaxed_in": "r²SCAN", "before_relaxation": {"source": "a calculated one from the Open Quantum Materials Database", "space_group": "P3m1", "cell": {"a": 3.717, "c": 8.149}, "sites": [["Tb", "1a", 0, 0, 0], ["Dy", "1b", "1/3", "2/3", 0.355], ["C", "1c", "2/3", "1/3", 0.6772], ["O", "1a", 0, 0, 0.2819], ["O", "1b", "1/3", "2/3", 0.0757], ["N", "1c", "2/3", "1/3", 0.5258], ["N", "1c", "2/3", "1/3", 0.8289]]}}, "notes_on_the_results": {"notes": ["Through its 4 O and 3 N, Tb shares edges with 6 Tb and 3 Dy. Through its 4 O and 3 N, Dy shares edges with 3 Tb and 6 Dy. That count leaves out C.", "The formation energy is relative to hcp Tb (taken without spin, though weak 5d moments would lower that metal by about 20 meV per atom in r²SCAN with 4f frozen), hcp Dy (taken without spin, though weak 5d moments would lower that metal by about 20 meV per atom in r²SCAN with 4f frozen), graphite, O₂ molecules and N₂ molecules.", "No moments survive from a start with parallel spins.", "The band gap is direct, at Γ. The valence bands are as high at a point near k = (0.06, 0, 0.1), to within 0.01 eV. Here k is in the reciprocal axes of the conventional cell."]}, "run_times": {"relaxation_and_ground_state": ["The learned potential PET-OMat, first guess at the structure, which DFT may not use (7 atoms): 11 s on 4 vCPUs (AMD EPYC).", "Our DFT code, r²SCAN single point, 2 runs (7 atoms): 9 s (108 k-points, spin-polarised) and 9 s (450 k-points) on 4 vCPUs (Intel Xeon).", "Our DFT code, r²SCAN relaxation (7 atoms, 108 k-points, 6 steps): 14 s on 4 vCPUs (Intel Xeon).", "Our DFT code, r²SCAN single point with band energies, 5 runs (7 atoms, 108 k-points): from 6 s (bands at 4 k-points) to 10 s (bands at 99 k-points) on 4 vCPUs, summing to 36 s.", "Together these used 5.3 vCPU-minutes."]}}